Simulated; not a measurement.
{"formula": "CoNbO4", "space_group": "C2/m", "property": "point defect", "of": {"defect": "F on O's site", "site": ["O", "4i", 0.1438, 0, 0.0272]}, "method": {"name": "HSE06 supercell at one k-point, with the atoms held where r²SCAN left them after a search in PBEsol, and corrected for its size", "program": "VASP 6.6.1, with our DFT code for the band gap and the permittivities, and pydefect 0.10.1 for the correction"}, "notes": ["Only the nearest neighbours are listed, so longer bonds may be left out. The host's Co may turn high-spin beside a defect, which wasn't sought, so lower states may have been missed.", "HSE06 may make the gap of a non-magnetic compound of Co far too wide, as it does pyrite's by over 1 eV, so levels may lie nearer one edge or both than is given.", "The remaining notes are on the crystal's structure and ground state.", "The gap in r²SCAN is typically 20 to 30% too narrow, by our tests."], "caution": "Some of these results are doubtful; see the notes after them.", "structure": {"cell": {"a": 12.076, "b": 3.794, "c": 6.447, "beta": 107.84}, "sites": [["Co", "4i", 0.2047, 0, 0.3278], ["Nb", "4i", 0.1048, 0, 0.7371], ["O", "4i", 0.0571, 0, 0.3623], ["O", "4i", 0.1438, 0, 0.0272], ["O", "4i", 0.2635, 0, 0.6384], ["O", "4i", 0.3582, 0, 0.3021]], "relaxed_in": "r²SCAN", "starting_structure": "a measured one from the Crystallography Open Database"}, "values": {"host_band_gap_eV": 3.37, "stable_charges": null, "transition_levels": [{"charges": "+1/0", "above_valence_band_eV": null, "below_conduction_band_eV": null}]}, "ground_state": {"method": "r²SCAN", "program": "our DFT code", "energy_above_hull_meV_per_atom": 38, "magnetic_order": "none"}, "notes_on_the_results": {"notes": ["Charges from +1 to −1 were calculated, in a supercell of 96 atoms whose images lie 10.0 Å apart. There, at one mean-value k-point, away from Γ, VASP relaxed twelve defect structures with PBEsol, and then, with r²SCAN, the best at each charge that the defect held. A relaxation stops, often at its first step in the second functional, once it is predicted to gain under 4 meV more in the first or 8 meV in the second, and that gain is counted. One that runs out of steps may have up to 50 meV left. The size correction (after Kumagai and Oba) uses a static permittivity of 8.9 to 18.2 by axis. Of three sites it is on the one that is lowest at a charge of +1, by 0.49 and 0.52 eV in PBEsol. Its other charges were started only there, and on another site its levels may differ. Of the four sites that O has, only three were calculated.", "VASP then ran HSE06 on two of the defect's structures and on the perfect cell, with the atoms held. Those are the states that were stable in r²SCAN or might become so, and the hybrid hasn't tested any other charge. The valence-band top is the perfect cell's highest level, moved by r²SCAN's step from its k-point to the true top, and the gap of 3.4 eV is HSE06's by our DFT code.", "The study in r²SCAN has these doubts. At a charge of 0 no state was found that holds the electron tightly, but it may well trap itself on Co, so that charge's energy and levels aren't settled. The hybrid ran only on its structures, so a level beside a charge of 0 isn't settled here either.", "A carrier is widely spread in the hybrid. In so small a cell its exchange with itself and the size correction then make its level too deep, so that isn't settled.", "As the Fermi level rises through the gap, the defect's charge seems to go from +1 to 0. (+1/0) isn't settled, and came out 2.86 eV above the valence-band top and 0.50 eV below the conduction-band bottom. No negative state was found to be stable in the gap.", "Counting from the valence-band top, the study from r²SCAN's energies, in the same gap, has (+1/0) shallow, about 0.076 eV from the conduction-band bottom by a hydrogen-like model. Not all of that study's levels are settled.", "At a charge of +1, it has 1 Co at 1.91 Å and 1 Nb at 1.99 Å, where O had 1 Nb at 1.78 Å and 1 Co at 1.85 Å. At a charge of 0, with one unpaired electron and 76% of the atoms' spin on four Co, it has 1 Co at 1.92 Å and 1 Nb at 1.98 Å, where O had 1 Nb at 1.78 Å and 1 Co at 1.85 Å.", "At a charge of 0 a carrier has a wide orbital, which in so small a cell gains up to 0.12 eV too much by exchange with itself, so it may be bound that much less.", "At a charge of −1 the extra electrons spread widely from each of the search's usual starting structures that settled in PBEsol, whose conduction band lies too low. So four distorted starting structures were relaxed again at a k-point where that band lies 0.33 eV higher. None gave a settled structure with those electrons localised in the gap. A DX centre isn't ruled out.", "The remaining notes are on the crystal's structure and ground state.", "Learned potentials relaxed some other structures of this formula and put them higher, and DFT didn't calculate them, so one may still be lower."], "on_the_method": {"known_error": "Twenty donors' levels were 0.13 eV from measured ones on average, but the eight deeper than 0.1 eV were 0.3 off and the worst 1.2."}}, "run_times": {"this_property": ["Our DFT code, r²SCAN single point (12 atoms, 72 k-points): 6 s on 4 vCPUs (AMD EPYC).", "Our DFT code, HSE06 single point with band energies (12 atoms, 135 k-points, bands at 4 k-points): 2.2 min on 16 vCPUs (AMD EPYC).", "Our DFT code, r²SCAN single point with band energies (12 atoms, 128 k-points, bands at 4 k-points): 12 s on 4 vCPUs (AMD EPYC).", "Our DFT code, r²SCAN DFPT Γ-point phonons, permittivity and Born charges with their ground state (12 atoms, 160 k-points, further k-points of its own for the field's response): 1.7 min on 16 vCPUs (AMD EPYC).", "pydefect, finite-size charge corrections, 13 runs: 2 to 3 s each on 4 vCPUs, summing to 27 s.", "Its runs, timed or not, include those on the perfect crystal, and the semilocal search for the defect's structures."]}}